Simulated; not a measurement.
{"formula": "LiHo3Ge2O8F2", "space_group": "C2/c", "property": "refractive index and optical absorption", "method": {"name": "r²SCAN by independent particles, moved to HSE06's gap, without excitons, local fields, phonons or spin–orbit coupling", "program": "our DFT code"}, "notes": ["The 4f electrons of Ho are held in the core, so every transition from or to them is missing, and the real crystal can absorb light below these onsets.", "The onsets share the error of HSE06's gap. In our tests on 19 crystals other than halides to which it gave over 6 eV, HSE06 missed the measured gap, mostly an edge of absorption, by 0.65 eV on average, and was usually too narrow.", "The remaining notes are on the crystal's structure and ground state.", "Ho is calculated as trivalent, with its 4f electrons held in the core, so their moment and levels are left out. Its PAW file is pslibrary's, regenerated with an added f projector that was set by agreement with VASP.", "The gap in r²SCAN is usually too narrow, but the 4f levels that are left out, above all Pr's and Tb's, can really lie inside a wide gap, and make the real one narrower still."], "structure": {"cell": {"a": 17.533, "b": 5.04, "c": 11.574, "beta": 130.71}, "sites": [["Li", "4c", 0.25, 0.25, 0], ["Ho", "4e", 0, 0.7104, 0.25], ["Ho", "8f", 0.1212, 0.2939, 0.1496], ["Ge", "8f", 0.1455, 0.2645, 0.4901], ["O", "8f", 0.0329, 0.4229, 0.4283], ["O", "8f", 0.1321, 0.0796, 0.9756], ["O", "8f", 0.1556, 0.4313, 0.3665], ["O", "8f", 0.2285, 0.4055, 0.6712], ["F", "8f", 0.0701, 0.0929, 0.6676]], "relaxed_in": "r²SCAN", "starting_structure": "a measured one from the Crystallography Open Database"}, "values": {"refractive_index_at_long_wavelengths": 1.78, "electronic_permittivity": 3.17, "refractive_index_at_589_nm": 1.8, "refractive_index_at_589_nm_by_polarisation": {"at 17° from a": 1.78, "along b": 1.8, "at 23° from c": 1.81}, "birefringence_at_long_wavelengths": 0.033, "birefringence_at_589_nm": 0.035, "abbe_number": 58, "onset_of_direct_absorption_at_1_per_μm_eV": 6.24, "onset_above_band_gap_eV": 0.06, "onset_of_direct_absorption_at_10_per_μm_eV": 6.99, "direct_absorption_at_589_nm_per_μm": 0, "efficiency_of_an_ideal_solar_cell_0.5_μm_thick_by_direct_absorption_percent": 0.0}, "ground_state": {"method": "r²SCAN", "program": "our DFT code", "energy_above_hull_meV_per_atom": 7, "magnetic_order_without_4f_moments": "none"}, "notes_on_the_results": {"notes": ["Every transition is moved up by 1.11 eV, which makes the least direct gap 6.18 eV, as in HSE06. That is also its band gap.", "The transition across r²SCAN's least direct gap, at Γ, is allowed: its Kane energy 2|p|²/m is 1.96 eV, as a mean over polarisations.", "Some polarisation reaches 1 per μm at 6.19 eV, and at 6.51 eV all of them do, a spread of 0.33 eV. The first polarisation lies nearly perpendicular to the bc plane and the last at 10° from c, 90° apart.", "Up to 13 eV, the mean ε₂, smoothed, has a peak of 5.0 at 11.3 eV."], "on_the_method": {"known_error": "We have no test with 4f electrons held in the core, and in our tests on 54 other crystals with direct gaps over 1.2 eV, it missed the refractive index measured below the gap by 3% on average."}}, "run_times": {"this_property": ["Our DFT code, HSE06 single point with band energies (32 atoms, 24 k-points, bands at 3 k-points): 4.7 min on 16 vCPUs (AMD EPYC).", "Our DFT code, r²SCAN single point with independent-particle optics, 2 runs (32 atoms, 48 k-points): 20 s (1 k-point for the optics, 87 empty bands) and 4.7 min (118 empty bands) on 16 vCPUs (AMD EPYC).", "Together these used 2.6 vCPU-hours."]}}